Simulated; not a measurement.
{"fragment": "CH2CC", "formula": "C3H2", "face": "D0₂₃-ZrAl₃(110)", "about": "Part of a network of reactions for the thermal atomic layer deposition of ZrAl3 on itself. The slab was cut from the crystal at rev-vdW-DF2's lattice (a = 4.007, c = 17.296 Å), and is 8.6 Å thick, with its lowest 57% of atoms held and Al outermost. In rev-vdW-DF2 it had the lowest surface energy of 26 endings of 5 low-index faces that aren't polar, each in its smallest cell, at chemical potentials midway between those of the film's equilibria with its two neighbouring solids. In rev-vdW-DF2's tests of this slab with Cl, CO and an adatom, a finer k-mesh than the energies' moved an energy of adsorption by up to 0.03 eV (1.9%), a wider cell (where the site was the same) by 0.01 eV (0.7%), and more held layers by 0.05 eV (3.6%), where the percentages are of those energies' mean size. The film is taken to be this form of the crystal, though it may grow in another, or be amorphous.", "method": "Plane-wave PAW DFT. rev-vdW-DF2 made the structures and vibrations, from starts that learned potentials proposed, and r²SCAN+rVV10, optB88-vdW and RPBE are single points on those structures. optB88-vdW is close kin to rev-vdW-DF2, so their agreement shows little, and RPBE has no dispersion, so it binds large fragments too weakly. A star marks what is adsorbed. Each fragment is alone in its cell on a clean face, where a film that grows is crowded and rough. Energies are electronic, with no zero-point energy unless they say so. The slab is Al66Zr18, with its lowest 48 atoms held, in a cell of 1.47 nm² by 25 Å, with a dipole correction. Its k-mesh is 2×2 shifted for structures and 3×3 shifted for energies, which are extrapolated from a Gaussian smearing of 0.2 eV. Each energy had a search for lower electronic states. rev-vdW-DF2's also tested for a magnet, and the other methods have spin only where it found one. Free molecules and solids were relaxed in rev-vdW-DF2 too, in cells and meshes of their own, and each method has one cutoff for them and the slab. Atoms count as bonded within 1.22 times the sum of their covalent radii plus 0.1 Å, and hollows of different stacking aren't told apart. Wavenumbers are with the slab held still, so by the reduced mass the stretch of a bond to one of its atoms is too low, by up to about half where that atom is much the lighter.", "search": "The learned potential PET-MAD relaxed 112 starts, which were made by docking it at random sites. It then tried 64 changes to the lowest. Another learned potential relaxed 144 more starts. DFT relaxed 5 of the proposed structures.", "known_errors": ["Against 9 binding energies of H, O and small molecules on Ru, Rh and Ir, derived from measurements, the mean absolute error was 0.33 eV (29% of the mean size) in rev-vdW-DF2, 0.49 (43%) in r²SCAN+rVV10, 0.33 (29%) in optB88-vdW and 0.29 (25%) in RPBE. In rev-vdW-DF2, all of them were too strong. RPBE's error is mostly that of NH₃ and two alkanes, which it binds too weakly or not at all. In rev-vdW-DF2, 7 differences between them of over 0.2 eV (0.61 on average) were 25% off, and 100% had the right sign. So rev-vdW-DF2 missed our pass mark (0.2 eV and 25%, with differences under 50% off and 85% right in sign). Trends between faces are barely tested. No measured case had a halogen, a precursor or a large ligand, or was on Mo or a compound.", "A random 75 early fragments were searched again, about three times as hard and from another seed. In rev-vdW-DF2 that found a state over 0.1 eV lower (3% of a mean formation energy) in 6 of them, by at most 0.8 eV. The larger ones among them had had about 50 to 65 starts on PET-MAD, where later ones have 112."], "first_starts_that_became_something_else_on_PET-MAD": {"cyclo[CCCH2]*": 3}, "formation_energy_eV": {"reaction": "3 CH4(g) → CH2CC* + 5 H2(g)", "rev-vdW-DF2": 3.9, "r²SCAN+rVV10": 4.42, "optB88-vdW": 3.84, "RPBE": 4.77, "range": "0.93 eV, 22% of their mean size (0.58 eV without RPBE)", "signs": "agree"}, "in_rev-vdW-DF2": {"bonded": "C to 2 Al and 1 Zr; C to 1 Al and 1 Zr; C to 1 Al", "bonds_to_the_slab_Å": {"C1–Al(s)": [1.97, 2.0], "C1–Zr(s)": [2.42], "C2–Zr(s)": [2.4], "C2–Al(s)": [2.46], "C3–Al(s)": [2.28]}, "own_bonds_Å": {"C1–C2": 1.38, "C2–C3": 1.4, "C3–H4": 1.1, "C3–H5": 1.1}, "bader_charge_e": -2.35, "bader_charges_e": {"C1": -1.5, "C2": -0.55, "C3": -0.36, "H4": 0.01, "H5": 0.04}, "work_function_eV": {"clean": 4.21, "with_it": 4.17}, "d_band_centre_of_the_bonded_atoms_when_clean_eV": 1.24, "largest_move_of_a_slab_atom_Å": 0.21, "wavenumbers_cm-1": "117 196 279 306 335 492 506 634 798 995 1019 1388 1463 2964 3041", "poses_and_their_eV_above_it_on_the_structures_mesh": [["C to 2 Al and 1 Zr; C to 1 Al and 1 Zr; C to 1 Al", 0.0], ["C to 2 Al and 1 Zr; C to 1 Zr", 0.01], ["C to 2 Al and 1 Zr; C to 1 Al and 1 Zr; C to 1 Al", 0.16]], "structure_Å": "C1 0.00 0.00 0.59; C2 0.96 -0.93 0.92; C3 1.90 -1.12 1.94; H4 2.36 -2.10 2.10; H5 1.89 -0.47 2.82; Zr(s) 0.84 -0.92 -1.48; Al(s) -1.80 -0.41 -0.15; Al(s) 0.33 1.80 -0.15; Al(s) 3.28 -1.20 0.12"}, "run_times": ["a search for a fragment's poses with the learned potential PET-MAD (89 atoms): 772 s on 16 vCPUs (Intel Xeon).", "relaxations with a learned potential, and not DFT (89 atoms): 24 s on one shared H100.", "rev-vdW-DF2 relaxation of a slab, 6 runs (84 to 89 atoms): 34 to 188 s each on 16 vCPUs (AMD EPYC, Intel Xeon).", "rev-vdW-DF2 single point on a slab, with a search for lower electronic states, 4 runs (84 to 89 atoms): 63 to 380 s each on 16 vCPUs (AMD EPYC, Intel Xeon).", "r²SCAN+rVV10 single point on a slab, with a search for lower electronic states, 2 runs (84 to 89 atoms): 99 s each on 16 vCPUs (AMD EPYC).", "optB88-vdW single point on a slab, with a search for lower electronic states, 2 runs (84 to 89 atoms): 56 to 63 s each on 16 vCPUs (AMD EPYC, Intel Xeon).", "RPBE single point on a slab, with a search for lower electronic states, 2 runs (84 to 89 atoms): 31 s each on 16 vCPUs (AMD EPYC).", "rev-vdW-DF2 force constants of an adsorbate by finite differences in the DFT code (89 atoms): 537 s on 16 vCPUs (Intel Xeon)."]}